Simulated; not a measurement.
{"property": "formation energy and charge levels of a defect in a 2D semiconductor or insulator", "host": "monolayer MoSe₂ (2H)", "formula": "MoSe2", "defect": "Lu on a site of Mo", "symbol": "Lu_Mo", "series": ["Atoms on a site of Mo, in monolayer MoSe₂, with what is put in changing", "Monolayers with Lu on the site of a cation, with the host changing"], "method": "Plane-wave PAW DFT in our DFT code, on a free-standing monolayer that repeats only in its plane, with no symmetry and no vibrations. r²SCAN+rVV10 made 61 rough relaxations in a cell of 48 sites at one k-point, from different sites, remade bonds, random moves and net spins, and from the lowest neutral shapes among 120 relaxations in a learned potential. The search had no starts from the learned potential PET-MAD. In 3,051 other cases its starts gave a neutral form over 0.1 eV (4% of a typical gap) below the other first starts' in 1.0%, and such a form of another defect in 2.4%. That test covered only neutral states. r²SCAN+rVV10 relaxed the lowest few at each charge in the main cell of 108 sites at Γ, and HSE06, which has no dispersion here, relaxed the lowest few of those, and each charge's shape at the next. r²SCAN+rVV10 also tried HSE06's lowest. rev-vdW-DF2 relaxed only r²SCAN+rVV10's lowest, or failing that HSE06's. Each of these three functionals has its own lattice, which is held. Forces were brought under 0.025 eV/Å. The charges from −2 to +2 were tried. The screened hybrid is a single point on HSE06's structure. It is r²SCAN with a share of exact exchange that follows the sheet's calculated screening, from 6% at short range to 100% at long range. Spin–orbit coupling is only in the values that name it, which are single points with any moment along the normal. Each listed charge's lowest state in the main cell was tested by our DFT code's search for lower electronic states. A charged cell is corrected to a lone defect by our own form of the dielectric-slab correction (after Komsa and others, Phys. Rev. X 4, 031044), with r²SCAN+rVV10's static polarisabilities and the far atoms' potentials.", "lab_check_and_known_error": "This kind missed its lab check for levels, sites and ionisation energies, and passed it for the type of doping. The levels were measured by tunnelling in Mo and W dichalcogenides on substrates, while these sheets are free, and are themselves uncertain by 0.1 to 0.35 eV. With spin–orbit shifts added, HSE06's one-electron levels missed 21 measured depths by 0.30 eV on average (14% of the gap, against a mark of 10%), mostly by being shallower, and ordered 87% of clearly different pairs rightly. Its charge transition levels missed 12 by 0.29 eV (15%), the screened hybrid's by 0.27 (14%), and both ordered only 55% rightly. HSE06 had the measured type of doping in 24 of 26 cases, and the site, shape or spin in 10 of 14, some of them measured on thicker crystals, and two hosts' ionisation energies missed by 3% on average. Before doubtful measurements were set aside those were 25 of 29, 10 of 15 and, for three hosts, 6%. No formation energy was checked against a measurement. In r²SCAN+rVV10, and mostly in Mo and W dichalcogenides, a cell about twice as large moved formation energies and levels by 0.02 eV on average (under 1% of the mean energy or gap), though a shallow carrier's can move by 0.2. In that functional VASP repeated 49 formation energies to 0.02 eV on average (0.7% of their mean size), and 99 levels to under 0.01 eV (0.3% of the gap). In 59 cases from across this kind, a search with three times the starts found an HSE06 state that was over 0.1 eV lower (4% of a typical gap) at 10 of 195 charges, by up to 0.85 eV, though at none in a Mo or W dichalcogenide.", "definitions": "A defect counts as named while its guests stay near their sites and no other atom leaves its own by most of a bond. Other defects of the same atoms, such as swaps, weren't searched in full. Charge transition levels are thermodynamic, between the lowest shapes and spins found at each charge, and include the weakly screened energy of charging a sheet in vacuum. Of the band gaps, only the screened hybrid's and G₀W₀'s have that energy too, so a level just beyond another method's edge (a negative depth) can be inside a free sheet's gap. The screened hybrid's depths can be a few tenths of an eV too large, as its gap is mostly wider than G₀W₀'s and lacks spin–orbit coupling. A substrate or a dielectric would narrow the gap, and make donors and acceptors shallower. A carrier spreads over the cell if its mean weight on the outer half of the atoms is over 60% of that on all. A charge that is only such a carrier isn't counted, and a method that doesn't hold a charge has no value for its levels. A defect that is positive at mid-gap acts as a donor, and one that is negative as an acceptor, while a neutral one may still be a deep trap. There two charges are given where a level lies within 0.1 eV, and a neutral defect's spread carrier counts as given up. The screening length is 2π times the in-plane polarisability. One-electron levels are Kohn–Sham eigenvalues above that method's valence band, aligned by the far atoms with no charge correction. They're among the ten bands on either side of the last filled one, less those that spread over the cell. Without spin or spin–orbit coupling each holds two electrons. HSE06's solid reservoirs have r²SCAN+rVV10's cells, which are scaled to its own minimum unless they hold layers, chains or molecules. In a limit that is rich in one of the host's elements, the monolayer sets the other's, and no further compound is considered. A method in which the monolayer is unstable against its elements has no such limits. Heights count from the bent sheet, and nearest atoms are in Å from the defect's middle, with z along the normal. Moments are Hirshfeld's. A small v is a vacancy.", "notes": ["Lu_Mo(+1) is counted, in r²SCAN+rVV10 and the runs that start from it, with a net spin of 0 μB.", "Lu_Mo(+1) has another spin within 0.05 eV in HSE06, so its spin is undecided.", "Lu_Mo(0) has another spin within 0.05 eV in HSE06, so its spin is undecided.", "Lu_Mo(-1) is counted, in r²SCAN+rVV10 and the runs that start from it, with a net spin of 0 μB.", "Lu_Mo(-1) has another spin within 0.05 eV in HSE06, so its spin is undecided.", "In HSE06 the level to the charge +2 lies well inside the valence band, and isn't listed.", "The charge -3 wasn't tried, and may be stable too."], "host_values": {"lattice_constants_Å": {"HSE06": [3.281], "r²SCAN+rVV10": [3.304], "rev-vdW-DF2": [3.304]}, "bonds_in_HSE06_Å": {"Mo–Se": [2.51]}, "band_gap_eV": {"HSE06": 1.98, "screened hybrid": 2.44, "r²SCAN+rVV10": 1.57, "rev-vdW-DF2": 1.49, "r²SCAN+rVV10 with spin–orbit coupling": 1.46, "G₀W₀ from r²SCAN, on HSE06's structure": 2.18}, "valence_band_from_the_vacuum_eV": {"HSE06": -5.72, "screened hybrid": -5.99, "r²SCAN+rVV10": -5.58, "rev-vdW-DF2": -5.53, "r²SCAN+rVV10 with spin–orbit coupling": -5.48}, "static_screening_length_in_r²SCAN+rVV10_Å": 49.5, "carriers_trapped_by_the_perfect_sheet": {"about": "In the same cells and methods, the sheet with no defect was searched for a pair of holes or of electrons that traps itself, from joined atoms and broken bonds, and in HSE06 for a single carrier, from a few distortions. A positive depth means that they are lower trapped than in the band, and a negative one that the state is metastable. No barrier to trapping was calculated, and none of this was checked against a measurement.", "states": [{"carriers": "an electron", "structure_in_HSE06": "No bond is made or broken. The largest moment is 0.53 μB, on Mo.", "transition": "(0/-1)", "below_the_conduction_band_eV": {"HSE06": -0.29, "screened hybrid": -0.07}}]}, "formation_energy_eV_per_formula_unit": {"HSE06": -2.31, "r²SCAN+rVV10": -2.05, "rev-vdW-DF2": -1.85}}, "formation_energy_when_neutral_eV": {"from hcp Lu and bcc Mo": {"HSE06": 0.42, "r²SCAN+rVV10": 0.0, "rev-vdW-DF2": 0.4}, "on the two limits": "They are lower bounds, since a guest's own compounds with the host's elements may form first, which can raise them by several eV.", "Mo-rich, with Lu from hcp Lu": {"HSE06": 0.42, "r²SCAN+rVV10": 0.0, "rev-vdW-DF2": 0.4}, "Se-rich, with Lu from hcp Lu": {"HSE06": -1.88, "r²SCAN+rVV10": -2.04, "rev-vdW-DF2": -1.45}}, "charge_with_the_Fermi_level_at_mid_gap": {"HSE06": "0 or -1", "screened hybrid": "0 or -1", "r²SCAN+rVV10": "0 or -1", "rev-vdW-DF2": "-1"}, "charges_stable_within_the_gap": {"HSE06": [0, -1, -2], "screened hybrid": [1, 0, -1, -2]}, "charge_transition_levels": [{"transition": "(+1/0)", "caution": "Some of these results are doubtful; see the notes after them.", "from_the_vacuum_eV": {"HSE06": -5.84, "screened hybrid": -5.84, "r²SCAN+rVV10": -5.79, "rev-vdW-DF2": -5.72, "r²SCAN+rVV10 with spin–orbit coupling": -5.74}, "above_the_valence_band_eV": {"HSE06": -0.12, "screened hybrid": 0.15, "r²SCAN+rVV10": -0.21, "rev-vdW-DF2": -0.19, "r²SCAN+rVV10 with spin–orbit coupling": -0.26}, "below_the_conduction_band_eV": {"HSE06": 2.09, "screened hybrid": 2.29, "r²SCAN+rVV10": 1.78, "rev-vdW-DF2": 1.68, "r²SCAN+rVV10 with spin–orbit coupling": 1.73}, "notes_on_the_results": {"caution": ["At the charge +1, r²SCAN+rVV10 has another shape or spin than HSE06, and rev-vdW-DF2 starts from that."]}}, {"transition": "(0/-1)", "caution": "Some of these results are doubtful; see the notes after them.", "from_the_vacuum_eV": {"HSE06": -4.79, "screened hybrid": -4.81, "r²SCAN+rVV10": -4.84, "rev-vdW-DF2": -4.91, "r²SCAN+rVV10 with spin–orbit coupling": -4.84}, "above_the_valence_band_eV": {"HSE06": 0.94, "screened hybrid": 1.18, "r²SCAN+rVV10": 0.74, "rev-vdW-DF2": 0.63, "r²SCAN+rVV10 with spin–orbit coupling": 0.64}, "below_the_conduction_band_eV": {"HSE06": 1.04, "screened hybrid": 1.26, "r²SCAN+rVV10": 0.83, "rev-vdW-DF2": 0.87, "r²SCAN+rVV10 with spin–orbit coupling": 0.82}, "notes_on_the_results": {"caution": ["At the charge -1, r²SCAN+rVV10 has another shape or spin than HSE06, and rev-vdW-DF2 starts from that."]}}, {"transition": "(-1/-2)", "caution": "Some of these results are doubtful; see the notes after them.", "from_the_vacuum_eV": {"HSE06": -3.96, "screened hybrid": -3.98, "r²SCAN+rVV10": -3.99, "rev-vdW-DF2": -4.08, "r²SCAN+rVV10 with spin–orbit coupling": -3.98}, "above_the_valence_band_eV": {"HSE06": 1.76, "screened hybrid": 2.01, "r²SCAN+rVV10": 1.59, "rev-vdW-DF2": 1.46, "r²SCAN+rVV10 with spin–orbit coupling": 1.5}, "below_the_conduction_band_eV": {"HSE06": 0.21, "screened hybrid": 0.43, "r²SCAN+rVV10": -0.02, "rev-vdW-DF2": 0.04, "r²SCAN+rVV10 with spin–orbit coupling": -0.04}, "notes_on_the_results": {"caution": ["At the charge -1, r²SCAN+rVV10 has another shape or spin than HSE06, and rev-vdW-DF2 starts from that."]}}], "agreement_of_the_methods": "HSE06, r²SCAN+rVV10 and rev-vdW-DF2 disagree on the sign of the formation energy from the elements, and span 0.42 eV, or 100% of the largest. HSE06, screened hybrid, r²SCAN+rVV10 and rev-vdW-DF2 agree on its charge at mid-gap, though a level lies close to there. From the vacuum, the 4 functionals' (+1/0) levels span 0.12 eV, or 6% of HSE06's gap. From the vacuum, the 4 functionals' (0/-1) levels span 0.12 eV, or 6% of HSE06's gap. From the vacuum, the 4 functionals' (-1/-2) levels span 0.12 eV, or 6% of HSE06's gap.", "states": [{"charge": 1, "method": "HSE06", "net_spin_μB": 2, "structure": "One Lu lies on a site of Mo, with 6 Se at 2.68 (×2) and 2.71 (×4) Å and 6 Mo at 3.38 (×2), 3.42 (×2) and 3.48 (×2) Å.", "largest_moments_μB": ["Mo 0.46", "Mo 0.46", "Mo 0.38", "Mo 0.38", "Lu 0.13", "Mo 0.05", "Mo 0.05"], "Bader_charges_e": ["Lu +1.73"], "one_electron_levels_in_the_gap_eV": {"HSE06": ["0.51: up, empty, 62% on Mo, 32% on Se, 6% on Lu", "1.52: up, empty, 74% on Mo, 26% on Se", "0.52: down, empty, 64% on Mo, 31% on Se, 5% on Lu", "0.78: down, empty, 68% on Mo, 27% on Se, 6% on Lu", "1.02: down, empty, 60% on Mo, 32% on Se, 8% on Lu", "1.93: down, empty, 73% on Mo, 27% on Se"], "r²SCAN+rVV10 with spin–orbit coupling": ["0.15 (×2): empty", "0.39 (×2): empty", "1.28 (×2): empty"]}, "charge_correction_eV": 0.68, "nearest_atoms": ["Lu 0.00 0.00 0.00", "Se 1.79 -1.03 -1.71", "Se 1.79 -1.03 1.71", "Se -0.04 2.13 1.68", "Se -1.86 -1.03 1.68", "Se -0.04 2.13 -1.68", "Se -1.87 -1.03 -1.68", "Mo 3.38 -0.03 0.00", "Mo 1.71 -2.91 0.00", "Mo 1.64 3.00 0.00", "Mo -1.78 -2.92 0.00", "Mo -1.68 3.05 0.00", "Mo -3.48 -0.07 0.00"], "next_states_found": [{"higher_by_eV": {"HSE06": 0.0}, "net_spin_μB": 0, "structure": "One Lu lies on a site of Mo, with 6 Se at 2.68 (×2) and 2.71 (×4) Å and 6 Mo at 3.38 (×2), 3.42 (×2) and 3.47 (×2) Å. Its moments are opposed (a broken-symmetry state), so this isn't a true gap between multiplets."}]}, {"charge": 0, "method": "HSE06", "net_spin_μB": 3, "structure": "One Lu lies on a site of Mo, with 6 Se at 2.70 Å and 6 Mo at 3.41 Å.", "largest_moments_μB": ["Mo 0.43", "Mo 0.43", "Mo 0.43", "Mo 0.43", "Mo 0.43", "Mo 0.43", "Lu 0.20"], "Bader_charges_e": ["Lu +1.72"], "one_electron_levels_in_the_gap_eV": {"HSE06": ["1.49: up, empty, 73% on Mo, 26% on Se", "0.93 (×2): down, empty, 66% on Mo, 28% on Se, 6% on Lu", "1.18: down, empty, 59% on Mo, 33% on Se, 7% on Lu"], "r²SCAN+rVV10 with spin–orbit coupling": ["0.39: empty", "0.48: empty", "0.65: empty", "1.12: empty"]}, "nearest_atoms": ["Lu 0.00 0.00 0.00", "Se 1.81 -1.05 1.70", "Se 0.00 2.09 1.70", "Se 1.81 -1.05 -1.70", "Se 0.00 2.09 -1.70", "Se -1.81 -1.05 1.70", "Se -1.81 -1.05 -1.70", "Mo -1.66 2.98 0.00", "Mo 3.41 -0.06 0.00", "Mo 1.66 2.98 0.00", "Mo -3.41 -0.06 0.00", "Mo -1.75 -2.93 0.00", "Mo 1.75 -2.92 0.00"], "next_states_found": [{"higher_by_eV": {"HSE06": 0.01}, "net_spin_μB": 1, "structure": "One Lu lies on a site of Mo, with 6 Se at 2.70 Å and 6 Mo at 3.41 Å. Its moments are opposed (a broken-symmetry state), so this isn't a true gap between multiplets."}]}, {"charge": -1, "method": "HSE06", "net_spin_μB": 2, "structure": "One Lu lies on a site of Mo, with 6 Se at 2.69 (×4) and 2.71 (×2) Å and 6 Mo at 3.35 (×2), 3.40 (×2) and 3.43 (×2) Å.", "largest_moments_μB": ["Mo 0.49", "Mo 0.49", "Mo 0.37", "Mo 0.36", "Lu 0.13"], "Bader_charges_e": ["Lu +1.71"], "one_electron_levels_in_the_gap_eV": {"HSE06": ["0.09: up, filled, 65% on Mo, 31% on Se", "0.12: up, filled, 68% on Mo, 30% on Se", "0.29: up, filled, 63% on Mo, 31% on Se, 6% on Lu", "1.72: up, empty, 70% on Mo, 29% on Se", "0.31: down, filled, 66% on Mo, 28% on Se, 5% on Lu", "1.08: down, empty, 64% on Mo, 30% on Se, 6% on Lu", "1.19: down, empty, 60% on Mo, 33% on Se, 7% on Lu"], "r²SCAN+rVV10 with spin–orbit coupling": ["0.07 (×2): filled", "0.19: filled", "0.27: filled", "0.58: empty", "0.63: empty", "1.43: empty"]}, "charge_correction_eV": 0.74, "nearest_atoms": ["Lu 0.00 0.00 0.00", "Se 1.79 -1.05 1.71", "Se 1.79 -1.05 -1.71", "Se -0.02 2.07 1.71", "Se -0.02 2.07 -1.71", "Se -1.83 -1.05 1.70", "Se -1.83 -1.05 -1.70", "Mo 3.35 0.00 0.00", "Mo 1.68 2.90 0.00", "Mo -1.65 2.97 0.00", "Mo 1.75 -2.91 0.00", "Mo -3.43 -0.07 0.00", "Mo -1.78 -2.93 0.00"], "next_states_found": [{"higher_by_eV": {"HSE06": 0.0}, "net_spin_μB": 0, "structure": "One Lu lies on a site of Mo, with 6 Se at 2.69 Å and 6 Mo at 3.36 (×2), 3.40 (×2) and 3.42 (×2) Å. Its moments are opposed (a broken-symmetry state), so this isn't a true gap between multiplets."}]}, {"charge": -2, "method": "HSE06", "net_spin_μB": 1, "structure": "One Lu lies on a site of Mo, with 6 Se at 2.67 (×2) and 2.70 (×4) Å and 6 Mo at 3.33 (×2), 3.38 (×2) and 3.43 (×2) Å.", "largest_moments_μB": ["Mo 0.42", "Mo 0.42", "Mo 0.08", "Mo 0.08", "Lu 0.06", "Mo -0.06", "Mo -0.06"], "Bader_charges_e": ["Lu +1.69"], "one_electron_levels_in_the_gap_eV": {"HSE06": ["0.27: up, filled, 59% on Mo, 37% on Se", "0.36: up, filled, 68% on Mo, 28% on Se", "0.54: up, filled, 59% on Mo, 34% on Se, 7% on Lu", "1.93: up, empty, 69% on Mo, 30% on Se", "0.43: down, filled, 65% on Mo, 30% on Se, 5% on Lu", "0.51: down, filled, 61% on Mo, 33% on Se, 6% on Lu", "1.25: down, empty, 61% on Mo, 33% on Se, 6% on Lu"], "r²SCAN+rVV10 with spin–orbit coupling": ["0.21: filled", "0.32: filled", "0.37: filled", "0.48 (×2): filled", "0.75: empty"]}, "charge_correction_eV": 2.95, "nearest_atoms": ["Lu 0.00 0.00 0.00", "Se 1.76 -1.01 1.73", "Se 1.76 -1.01 -1.73", "Se -1.83 -1.02 -1.70", "Se -0.03 2.10 1.70", "Se -0.04 2.10 -1.70", "Se -1.83 -1.02 1.70", "Mo 1.66 -2.89 0.00", "Mo 3.33 0.01 0.00", "Mo 1.64 2.95 0.00", "Mo -1.73 -2.90 0.00", "Mo -1.66 3.00 0.00", "Mo -3.43 -0.06 0.00"]}], "run_times": ["r²SCAN+rVV10 single point in our DFT code (48 atoms): 16 s on 4 vCPUs (AMD EPYC).", "r²SCAN+rVV10 rough relaxations of the search, up to eight in turn, in our DFT code, 17 runs (48 atoms): 44 to 2,005 s each on 4 vCPUs (AMD EPYC 9755).", "relaxations with a learned potential, and not DFT (48 atoms): 5 s on one shared H100.", "r²SCAN+rVV10 single point in our DFT code, 7 runs (108 atoms): 37 to 197 s each on 16 vCPUs (AMD EPYC, AMD EPYC 9755, Intel Xeon Platinum 8488C).", "r²SCAN+rVV10 relaxation in our DFT code, 8 runs (108 atoms): 115 to 282 s each on 16 vCPUs (AMD EPYC 9755, Intel Xeon 6975P-C, Intel Xeon Platinum 8488C).", "HSE06 single point in our DFT code (108 atoms): 18 s on one H200.", "HSE06 relaxation in our DFT code, 13 runs (108 atoms): 15 to 41 s each on one H100.", "HSE06 search for a lower electronic state in our DFT code, 5 runs (108 atoms): 43 to 54 s each on one H100.", "r²SCAN+rVV10 search for a lower electronic state in our DFT code, 7 runs (108 atoms): 494 to 3,063 s each on 16 vCPUs (AMD EPYC 9755, Intel Xeon 6975P-C, Intel Xeon Platinum 8488C).", "screened hybrid single point in our DFT code (108 atoms): 23 s on one H200.", "screened hybrid single point with a search for a lower electronic state in our DFT code, 5 runs (108 atoms): 110 to 127 s each on one H100.", "rev-vdW-DF2 single point in our DFT code (108 atoms): 30 s on 16 vCPUs (AMD EPYC).", "rev-vdW-DF2 relaxation with a search for a lower electronic state in our DFT code, 5 runs (108 atoms): 327 to 406 s each on 16 vCPUs (AMD EPYC 9755).", "r²SCAN+rVV10 spin–orbit single point in our DFT code (108 atoms): 14 s on one H200.", "r²SCAN+rVV10 spin–orbit single point with a search for a lower electronic state in our DFT code, 5 runs (108 atoms): 48 to 66 s each on one H100."]}